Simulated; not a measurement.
{"formula": "Ca4IrGa", "space_group": "C2/c", "property": "electric field gradients and quadrupole couplings", "method": {"name": "r²SCAN", "program": "dft", "known_error": "These runs use's own PAW data, which differ from the ground state's."}, "notes": ["The gradients are for atoms at rest. Vzz is the tensor's principal value of largest size. A coupling is the size of eQVzz/h, for the isotope's tabulated quadrupole moment Q (Stone, IAEA, INDC(NDS)-0833, 2021). A site's number counts its element's sites in the structure's order.", "Spin–orbit coupling is left out, which can move the gradients at and beside Ir. In our tests it moved some heavy elements' by next to nothing, and Bi's in Bi₂Se₃ by over half."], "caution": "Some of these results are doubtful; see the notes after them.", "structure": {"cell": {"a": 9.097, "b": 13.551, "c": 6.167, "beta": 116.58}, "sites": [["Ca", "8f", 0.1175, 0.1703, 0.0758], ["Ca", "8f", 0.2108, 0.4349, 0.3094], ["Ir", "4e", 0, 0.002, 0.25], ["Ga", "4e", 0, 0.6347, 0.25]], "relaxed_in": "r²SCAN", "starting_structure": "a calculated one from the Alexandria database"}, "values": {"sites": {"Ca1": {"Vzz_1e21_V_per_m2": 2.37, "asymmetry": 1.0, "isotope": "43Ca", "quadrupole_coupling_size_MHz": 2.34, "highest_NQR_line_MHz": 0.447}, "Ca2": {"Vzz_1e21_V_per_m2": -2.48, "asymmetry": 0.76, "isotope": "43Ca", "quadrupole_coupling_size_MHz": 2.44, "highest_NQR_line_MHz": 0.491}, "Ir": {"Vzz_1e21_V_per_m2": -37.9, "asymmetry": 0.0, "Vzz_axis": "along c (towards a neighbouring Ir)", "isotope": "191Ir", "quadrupole_coupling_size_MHz": 748, "highest_NQR_line_MHz": 374}, "Ga": {"Vzz_1e21_V_per_m2": 6.11, "asymmetry": 0.81, "isotope": "69Ga", "quadrupole_coupling_size_MHz": 25.2, "highest_NQR_line_MHz": 13.9}}}, "ground_state": {"method": "r²SCAN", "program": "dft", "energy_above_hull_meV_per_atom": 26, "magnetic_order": "none"}, "notes_on_the_results": {"notes": ["By Löwdin's projections in the DFT code, Ir's d orbitals hold 8.36 electrons, and dxy + dx²−y² − (dxz + dyz)/2 − dz² is +0.13, with z along the axis of Vzz. These counts move charge from anions to cations, so they compare only between sites with like neighbours, and to about 0.03 electron. A positive imbalance makes Vzz more positive, but uneven p orbitals, which aren't counted, often outweigh it.", "The gradient at Ir is less sure than the known error says.", "At Ca1, Ca2 and Ga, a coarser mesh of k-points may change the gradient by up to a quarter, or by 0.04 × 10²¹ V/m² where it is small.", "Where the asymmetry is near 1, Vzz's sign and axis say little."]}, "run_times": {"this_property": ["r²SCAN single point with electric field gradients (12 atoms, 576 k-points): 3.6 min on 4 vCPUs (Intel Xeon).", "r²SCAN single point with electric field gradients on a coarser k-mesh as a check (12 atoms, 288 k-points): 2.1 min on 4 vCPUs (Intel Xeon).", "r²SCAN single point (12 atoms, 288 k-points): 25 s on 16 vCPUs (AMD EPYC).", "Together these used 29 vCPU-minutes."]}}